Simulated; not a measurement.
{"conductor": "Ir (fcc)", "boundary": "Σ41 (910)[001] symmetric tilt boundary", "disorientation_deg": 12.7, "series": ["The resistance of grain boundaries in Ir (fcc): symmetric tilt about [001]", "The resistance of the Σ41 (910)[001] symmetric tilt boundary in cubic conductors"], "method": "Landauer transmission at zero bias between two semi-infinite perfect crystals, from plane-wave PAW DFT in our DFT code, in r²SCAN, PBEsol, LAK (the meta-GGA of Lebeda, Aschebrock and Kümmel) and PBEsol+SOC (with spin–orbit coupling), all on one structure. The junction's potential comes from a slab of 240 atoms, with about 15 Å or more of each crystal, k-points that span 38 Å or more, a Gaussian smearing of 0.1 eV and no search for lower electronic states. Each crystal's potential comes from a bulk run of its own. The plane waves fade out smoothly around 570 eV in r²SCAN, 330 eV in PBEsol, 570 eV in LAK and 330 eV in PBEsol+SOC. The conductance per area, G, is averaged over the electrons' energies at 300 K, with the atoms at rest, and is summed over 176 inequivalent k-points in r²SCAN, which the program refined. With G₁ and G₂ the perfect crystals' ballistic conductances, the specific resistance is 1/G − (1/G₁ + 1/G₂)/2, a formula that takes the arriving electrons' directions to be randomised. 1 fΩ m² is 10⁻¹⁵ Ω m². In r²SCAN, PBEsol, LAK and PBEsol+SOC we left out the program's second self-consistent run, at 300 K and on refined k-points.", "structure_found_by": "The clean boundary is flat, ordered and at 0 K. 2,759 trials on interatomic potentials, ranked by the learned potential PET-MAD, proposed its forms. r²SCAN relaxed the best in a periodic bicrystal, whose boundaries are about 15 Å apart, and this is the lowest that ended soundly, or the simplest that ties with it. It was then set between two perfect crystals at r²SCAN's lattice, which were held at the offset of that bicrystal's grains, and r²SCAN relaxed the 21 Å between them again, in a slab with about 7 Å or more of each.", "tests": "On 15 ordered grain boundaries in 11 conductors, 25 Å of each crystal in the slab changed the resistance by at most 0.5%. Relaxing a region about 10 Å thicker around each of those boundaries changed its resistance by at most 2%. As a second code, SIESTA with TBtrans repeated 200 of our smaller ordered boundaries in PBEsol, on the same structures and by the same formula. Of those, 95 had a guest, and 183 were drawn at random. It gave no result on 2 more. Our DFT code's whole resistance differed from SIESTA's by a median 1.3%, and by at most 20%.", "lab_check": "This method missed its lab check. As a share of what measured polycrystals show for each boundary crossed, which is itself uncertain by up to twofold, the median resistance of clean coincidence boundaries was about 90% in Al, 20% in Cu and 20% in Ni. Against less certain measurements it was about 50% in Au and 80% in Mo. Aluminium's coherent twin resisted 9 times as much as in its one measurement, in each of two programs. Earlier studies by this method missed too, as real boundaries in bulk metals resisted more than the calculated ones.", "doubts": ["Some of these results are doubtful; see the notes after them."], "results": {"r²SCAN": {"specific_resistance_fOhm_m2": 0.383, "conductance_per_fOhm_m2": 1.141, "perfect_crystal's_ballistic_conductance_per_fOhm_m2": 2.03, "percent_of_channels_reflected": 43.7, "program's_estimate_of_the_k_sum's_error_in_the_conductance_percent": 0.9}, "PBEsol": {"specific_resistance_fOhm_m2": 0.378, "conductance_per_fOhm_m2": 1.153, "perfect_crystal's_ballistic_conductance_per_fOhm_m2": 2.05, "percent_of_channels_reflected": 43.6, "program's_estimate_of_the_k_sum's_error_in_the_conductance_percent": 0.9}, "LAK": {"specific_resistance_fOhm_m2": 0.401, "conductance_per_fOhm_m2": 1.11, "perfect_crystal's_ballistic_conductance_per_fOhm_m2": 2.0, "percent_of_channels_reflected": 44.5, "program's_estimate_of_the_k_sum's_error_in_the_conductance_percent": 0.9}, "PBEsol+SOC": {"specific_resistance_fOhm_m2": 0.408, "conductance_per_fOhm_m2": 1.08, "perfect_crystal's_ballistic_conductance_per_fOhm_m2": 1.93, "percent_of_channels_reflected": 44.0, "program's_estimate_of_the_k_sum's_error_in_the_conductance_percent": 0.8}}, "range_across_methods_as_percent_of_their_mean": 7.5, "resistivity_that_one_such_boundary_across_a_line_every_10_nm_would_add_uOhm_cm": {"r²SCAN": 3.83, "PBEsol": 3.78, "LAK": 4.01, "PBEsol+SOC": 4.08}, "copper_calculated_likewise": {"boundary": "Σ41 (910)[001] symmetric tilt boundary", "specific_resistance_fOhm_m2": {"r²SCAN": 0.072, "PBEsol": 0.0709, "LAK": 0.0744}, "this_boundary's_over_that": {"r²SCAN": 5.3, "PBEsol": 5.3, "LAK": 5.4}}, "the_boundary": {"about": "In r²SCAN, for the clean boundary in the periodic bicrystal. A bond joins atoms within 3.28 Å. An atom is disturbed if its neighbours lie, as a root mean square, over a tenth of the shortest bond from their places in either grain.", "lattice_constants_A": [3.845, 3.845, 3.845], "energy_J_m2": 1.833, "excess_volume_A3_per_A2": 0.33, "repeat's_area_A2": 66.9, "the_boundary's_plane_is": "no mirror or glide plane", "disturbed_atoms_per_nm2": 22.4, "net_bonds_missing_per_nm2": 19.4, "shortest_distances_A": {"bicrystal": {"Ir–Ir": 2.32}, "bulk": {"Ir–Ir": 2.72}}}, "its_electrons": {"method": "r²SCAN", "percent_reflected_at_0.15_eV_below_the_Fermi_level_at_it_and_0.15_eV_above": [44, 44, 43], "least_and_most_Bader_charge_e": {"between_the_crystals": {"Ir": [-0.04, 0.05]}, "in_the_lower_crystal": {"Ir": 0.0}}}, "structure": {"repeat_in_the_plane_A": [[3.845, 0.0, 0.0], [0.0, 17.4089, 0.0]], "lower_crystal": {"fills_the_heights_below_A": 4.677, "vectors_A": [[-3.845, 0.0, 0.0], [0.0, -17.4089, 0.0], [1.9225, -1.9107, 0.2123]], "atoms_A": [["Ir", 0.961, 7.755, 7.543]]}, "atoms_between_A": [["Ir", 2.884, 15.184, 4.8], ["Ir", 0.961, 13.281, 5.01], ["Ir", 2.884, 11.378, 5.221], ["Ir", 0.961, 9.47, 5.422], ["Ir", 2.884, 7.556, 5.622], ["Ir", 0.961, 5.636, 5.829], ["Ir", 2.884, 3.714, 6.043], ["Ir", 0.961, 1.794, 6.263], ["Ir", 2.884, 17.289, 6.483], ["Ir", 0.961, 15.386, 6.714], ["Ir", 2.884, 13.492, 6.936], ["Ir", 0.961, 11.596, 7.139], ["Ir", 2.884, 9.687, 7.333], ["Ir", 0.961, 7.772, 7.516], ["Ir", 2.884, 5.853, 7.719], ["Ir", 0.961, 3.922, 7.939], ["Ir", 2.884, 1.994, 8.165], ["Ir", 0.961, 0.083, 8.384], ["Ir", 2.884, 15.589, 8.643], ["Ir", 0.961, 13.701, 8.891], ["Ir", 2.884, 11.814, 9.062], ["Ir", 0.961, 9.909, 9.25], ["Ir", 2.884, 7.994, 9.423], ["Ir", 0.961, 6.068, 9.6], ["Ir", 2.884, 4.148, 9.822], ["Ir", 0.961, 2.202, 10.051], ["Ir", 2.884, 0.276, 10.292], ["Ir", 0.961, 15.796, 10.592], ["Ir", 2.884, 13.912, 10.861], ["Ir", 0.961, 12.039, 11.042], ["Ir", 2.884, 10.156, 11.157], ["Ir", 0.961, 8.212, 11.297], ["Ir", 2.884, 6.257, 11.475], ["Ir", 0.961, 4.346, 11.73], ["Ir", 2.884, 2.461, 11.93], ["Ir", 0.961, 0.51, 12.192], ["Ir", 2.884, 15.982, 12.562], ["Ir", 0.961, 14.126, 12.855], ["Ir", 2.884, 12.237, 13.033], ["Ir", 0.961, 10.332, 13.101], ["Ir", 2.884, 8.415, 13.141], ["Ir", 0.961, 6.456, 13.297], ["Ir", 2.884, 4.499, 13.652], ["Ir", 0.961, 2.664, 13.775], ["Ir", 2.884, 0.77, 13.884], ["Ir", 0.961, 16.262, 14.46], ["Ir", 2.884, 10.418, 15.033], ["Ir", 0.961, 12.405, 15.036], ["Ir", 2.884, 6.652, 15.033], ["Ir", 0.961, 8.478, 15.034], ["Ir", 2.884, 14.39, 15.212], ["Ir", 2.884, 0.669, 16.198], ["Ir", 0.961, 2.614, 16.291], ["Ir", 2.884, 4.473, 16.403], ["Ir", 0.961, 6.442, 16.761], ["Ir", 2.884, 8.414, 16.922], ["Ir", 0.961, 10.32, 16.976], ["Ir", 2.884, 12.247, 17.032], ["Ir", 0.961, 14.153, 17.157], ["Ir", 2.884, 15.965, 17.576], ["Ir", 0.961, 0.49, 17.888], ["Ir", 2.884, 2.428, 18.118], ["Ir", 0.961, 4.329, 18.325], ["Ir", 2.884, 6.239, 18.582], ["Ir", 0.961, 8.196, 18.764], ["Ir", 2.884, 10.15, 18.905], ["Ir", 0.961, 12.032, 19.029], ["Ir", 2.884, 13.883, 19.231], ["Ir", 0.961, 15.772, 19.468], ["Ir", 2.884, 0.268, 19.778], ["Ir", 0.961, 2.193, 20.019], ["Ir", 2.884, 4.127, 20.229], ["Ir", 0.961, 6.053, 20.456], ["Ir", 2.884, 7.973, 20.64], ["Ir", 0.961, 9.905, 20.801], ["Ir", 2.884, 11.795, 21.013], ["Ir", 0.961, 13.679, 21.195], ["Ir", 2.884, 15.571, 21.405], ["Ir", 0.961, 0.07, 21.678], ["Ir", 2.884, 1.987, 21.906], ["Ir", 0.961, 3.904, 22.117], ["Ir", 2.884, 5.837, 22.341], ["Ir", 0.961, 7.759, 22.541], ["Ir", 2.884, 9.666, 22.734], ["Ir", 0.961, 11.575, 22.932], ["Ir", 2.884, 13.477, 23.131], ["Ir", 0.961, 15.371, 23.355], ["Ir", 2.884, 17.272, 23.576], ["Ir", 0.961, 1.78, 23.8], ["Ir", 2.884, 3.702, 24.02], ["Ir", 0.961, 5.616, 24.23], ["Ir", 2.884, 7.539, 24.442], ["Ir", 0.961, 9.452, 24.646], ["Ir", 2.884, 11.359, 24.853], ["Ir", 0.961, 13.266, 25.057], ["Ir", 2.884, 15.169, 25.27], ["Ir", 0.961, 17.075, 25.484], ["Ir", 2.884, 1.577, 25.698]], "upper_crystal": {"fills_the_heights_above_A": 25.812, "vectors_A": [[3.845, 0.0, 0.0], [0.0, 17.4089, 0.0], [-1.9225, 1.9107, 0.2123]], "atoms_A": [["Ir", 2.884, 9.654, 22.734]]}}, "notes_on_the_results": {"doubts": ["In the transmission's longer slab r²SCAN leaves a force of 0.13 eV/Å on a relaxed atom."]}, "run_times": ["r²SCAN relaxation between two leads, in our DFT code (164 atoms): 39 s on one H100.", "r²SCAN transmission in our DFT code (240 atoms): 250 s on one H100.", "PBEsol transmission in our DFT code (240 atoms): 183 s on one H100.", "LAK transmission in our DFT code (240 atoms): 271 s on one H100.", "PBEsol+SOC transmission in our DFT code (240 atoms): 1,425 s on one H100."]}